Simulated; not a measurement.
{"series": "AlClI2* → AlClI* + I*, on the clean faces of conductors", "what_changes": "the face", "about": "These values are gathered from the members' own records, and the series may have further members that aren't given here. A pair of members is compared in the methods that have both. The methods disagree on it if two put it in opposite orders, each by more than any stated margin, and it's otherwise too close to tell if one is within that margin. Signs are counted likewise. A percentage is null where the mean size is within the margin. Agreement between methods doesn't show that they're right.", "quantities": [{"quantity": "the reaction's energy, in eV", "methods_and_checks": ["Plane-wave PAW DFT. rev-vdW-DF2 made the structures and vibrations, from starts that learned potentials proposed, and r²SCAN+rVV10, optB88-vdW and RPBE are single points on those structures. optB88-vdW is close kin to rev-vdW-DF2, so their agreement shows little, and RPBE has no dispersion, so it binds large fragments too weakly. A star marks what is adsorbed. Each fragment is alone in its cell on a clean face, where a film that grows is crowded and rough. Energies are electronic, with no zero-point energy unless they say so. Against 9 binding energies of H, O and small molecules on Ru, Rh and Ir, derived from measurements, the mean absolute error was 0.33 eV (29% of the mean size) in rev-vdW-DF2, 0.49 (43%) in r²SCAN+rVV10, 0.33 (29%) in optB88-vdW and 0.29 (25%) in RPBE. In rev-vdW-DF2, all of them were too strong. RPBE's error is mostly that of NH₃ and two alkanes, which it binds too weakly or not at all. In rev-vdW-DF2, 7 differences between them of over 0.2 eV (0.61 on average) were 25% off, and 100% had the right sign. So rev-vdW-DF2 missed our pass mark (0.2 eV and 25%, with differences under 50% off and 85% right in sign). Trends between faces are barely tested. No measured case had a halogen, a precursor or a large ligand, or was on Mo or a compound. In all 26 whole reactions that were checked against tabulated enthalpies (of metal halides, carbonyls and RuO₄), all four methods put the way from the gaseous precursor to the film too far uphill, by a mean 1.6 to 1.9 eV a molecule (47% to 57% of the mean size). Their spread doesn't show this error, and how it's shared among the steps is unknown."], "members": [{"member": "Al₃Sc(111)", "rev-vdW-DF2": -0.12, "r²SCAN+rVV10": -0.18, "optB88-vdW": -0.1, "RPBE": -0.26}, {"member": "Al₃Ta(110)", "rev-vdW-DF2": 0.33, "r²SCAN+rVV10": 0.37, "optB88-vdW": 0.32, "RPBE": 0.2}, {"member": "Al₃Ti(110)", "rev-vdW-DF2": 0.03, "r²SCAN+rVV10": 0.01, "optB88-vdW": 0.02, "RPBE": -0.08}, {"member": "CoAl(110)", "note": "AlClI* is 0.52 eV higher in rev-vdW-DF2 in the lowest pose found with no bond past the usual limit.", "rev-vdW-DF2": -0.47, "r²SCAN+rVV10": -0.57, "optB88-vdW": -0.47, "RPBE": -0.55}, {"member": "D0₂₃-ZrAl₃(110)", "rev-vdW-DF2": -0.15, "r²SCAN+rVV10": -0.14, "optB88-vdW": -0.14, "RPBE": -0.26}, {"member": "IrAl(110)", "rev-vdW-DF2": -0.03, "r²SCAN+rVV10": -0.06, "optB88-vdW": 0.04, "RPBE": -0.04}, {"member": "NiAl(100)", "rev-vdW-DF2": -0.18, "r²SCAN+rVV10": -0.18, "optB88-vdW": -0.16, "RPBE": -0.24}, {"member": "NiAl(110)", "note": "AlClI2* has a pose 0.20 eV lower in rev-vdW-DF2 that counts as broken, though its Al–I distance is only 3.44 Å, so its energy depends on where a bond is taken to end.", "rev-vdW-DF2": -0.28, "r²SCAN+rVV10": -0.44, "optB88-vdW": -0.2, "RPBE": -0.29}, {"member": "Ni₂Al₃(10-11)", "rev-vdW-DF2": -0.07, "r²SCAN+rVV10": -0.01, "optB88-vdW": -0.06, "RPBE": -0.21}, {"member": "RhAl(110)", "note": "AlClI2* has a pose 0.53 eV lower in rev-vdW-DF2 that counts as broken, though its Al–I distance is only 3.42 Å, so its energy depends on where a bond is taken to end. AlClI* has a pose 0.38 eV lower in rev-vdW-DF2 that counts as broken, though its Al–I distance is only 3.52 Å, so its energy depends on where a bond is taken to end.", "rev-vdW-DF2": -0.63, "r²SCAN+rVV10": -0.76, "optB88-vdW": -0.58, "RPBE": -0.7}, {"member": "γ-TiAl(110)", "rev-vdW-DF2": 0.01, "r²SCAN+rVV10": 0.02, "optB88-vdW": 0.01, "RPBE": -0.07}, {"member": "η₂-CuAl(001)", "rev-vdW-DF2": -0.02, "r²SCAN+rVV10": 0.04, "optB88-vdW": -0.01, "RPBE": 0.09}, {"member": "θ-CuAl₂(001)", "rev-vdW-DF2": 0.02, "r²SCAN+rVV10": -0.14, "optB88-vdW": 0.03, "RPBE": 0.05}, {"member": "θ-CuAl₂(101)", "rev-vdW-DF2": -0.1, "r²SCAN+rVV10": -0.15, "optB88-vdW": -0.09, "RPBE": -0.14}], "agreement": {"margin": 0.05, "all methods but RPBE": {"on_each_member's_sign": {"agree": 8, "disagree": 0, "too_close_to_tell": 6}, "on_each_pair's_order": {"agree": 63, "disagree": 1, "too_close_to_tell": 27}}, "all methods": {"on_each_member's_sign": {"agree": 8, "disagree": 0, "too_close_to_tell": 6}, "on_each_pair's_order": {"agree": 59, "disagree": 5, "too_close_to_tell": 27}}, "r²SCAN+rVV10 against rev-vdW-DF2": {"on_each_member's_sign": {"agree": 8, "disagree": 0, "too_close_to_tell": 6}, "on_each_pair's_order": {"agree": 65, "disagree": 1, "too_close_to_tell": 25}, "mean_difference": -0.0379, "mean_absolute_difference_as_percent_of_the_mean_size": 36.5, "mean_absolute_difference_in_changes_between_members_as_percent_of_their_mean_size": 35.2}, "optB88-vdW against rev-vdW-DF2": {"on_each_member's_sign": {"agree": 9, "disagree": 0, "too_close_to_tell": 5}, "on_each_pair's_order": {"agree": 72, "disagree": 0, "too_close_to_tell": 19}, "mean_difference": 0.0193, "mean_absolute_difference_as_percent_of_the_mean_size": 12.7, "mean_absolute_difference_in_changes_between_members_as_percent_of_their_mean_size": 11.7}, "RPBE against rev-vdW-DF2": {"on_each_member's_sign": {"agree": 9, "disagree": 0, "too_close_to_tell": 5}, "on_each_pair's_order": {"agree": 67, "disagree": 0, "too_close_to_tell": 24}, "mean_difference": -0.06, "mean_absolute_difference_as_percent_of_the_mean_size": 45.9, "mean_absolute_difference_in_changes_between_members_as_percent_of_their_mean_size": 31.9}}}, {"quantity": "the barrier, as the rise from the reactants to the highest of them, the top and the products, in eV", "methods_and_checks": ["Plane-wave PAW DFT. rev-vdW-DF2 made the structures and vibrations, from starts that learned potentials proposed, and r²SCAN+rVV10, optB88-vdW and RPBE are single points on those structures. optB88-vdW is close kin to rev-vdW-DF2, so their agreement shows little, and RPBE has no dispersion, so it binds large fragments too weakly. A star marks what is adsorbed. Each fragment is alone in its cell on a clean face, where a film that grows is crowded and rough. Energies are electronic, with no zero-point energy unless they say so. Against 15 barriers of small molecules on Ru, Rh, Ir and NiAl, derived from measurements (three are those of functionals that match molecular beams, one of them RPBE), the mean absolute error was 0.41 eV (46% of the mean size) in rev-vdW-DF2, 0.50 (55%) in r²SCAN+rVV10, 0.35 (39%) in optB88-vdW and 0.16 (18%) in RPBE. On average rev-vdW-DF2 put the 7 from the gas 0.56 eV (77%) too low, the 5 splittings on the surface 0.29 eV (31%) too low and the 3 recombinations 0.28 eV (22%) too high. In rev-vdW-DF2, 29 differences between them of over 0.2 eV (0.87 on average) were 58% off, and 86% had the right sign. So rev-vdW-DF2 missed our pass mark (0.2 eV and 25%, with differences under 50% off and 85% right in sign). RPBE met it. Trends between faces are barely tested. No measured case had a halogen, a precursor or a large ligand, or was on Mo or a silicide. In all 26 whole reactions that were checked against tabulated enthalpies (of metal halides, carbonyls and RuO₄), all four methods put the way from the gaseous precursor to the film too far uphill, by a mean 1.6 to 1.9 eV a molecule (47% to 57% of the mean size). Their spread doesn't show this error, and how it's shared among the steps is unknown."]}]}